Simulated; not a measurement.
{"formula": "LuBiO4", "space_group": "P2_1/c", "property": "spin–orbit splittings at the band edges", "method": {"name": "r²SCAN with spin–orbit coupling", "program": "dft", "known_error": "In our tests on 11 semiconductors with no atom heavier than tellurium, r²SCAN's split-off energies were typically 5% under the measured ones (in Carrier and Wei, arXiv:cond-mat/0403409), while its gaps are usually too narrow, and its spin splittings have had only one test against measurement (Sakano et al., arXiv:1205.3005)."}, "notes": ["The bands, and so the gap, were made self-consistent with spin–orbit coupling, with no atom moved.", "The crystal has an inversion, which with time reversal keeps every level twofold, so no band's spins are split.", "r²SCAN puts lutetium's filled 4f level too high, so it may form the valence top here or mix into it, where a real crystal's doesn't.", "Coordinates of k are in the reciprocal axes of the conventional cell.", "The remaining notes are on the crystal's structure and ground state.", "The gap in r²SCAN is typically 20 to 30% too narrow, by our tests."], "values": {"r²SCAN_gap_without_the_coupling_eV": 1.16, "r²SCAN_gap_with_the_coupling_eV": 1.12, "valence_top_at": "near k = (0.33, 0, 0.17)", "conduction_bottom_at": "Γ", "valence_spin_splitting_meV": 0, "valence_spin_splitting_coefficient_α_eV_Å": 0, "conduction_spin_splitting_meV": 0, "conduction_spin_splitting_coefficient_α_eV_Å": 0}, "structure": {"cell": {"a": 7.676, "b": 5.371, "c": 7.655, "beta": 96.28}, "sites": [["Lu", "4e", 0.1364, 0.2327, 0.3794], ["Bi", "4e", 0.338, 0.7309, 0.1768], ["O", "4e", 0.1036, 0.5154, 0.1702], ["O", "4e", 0.1672, 0.0179, 0.108], ["O", "4e", 0.3272, 0.5855, 0.9235], ["O", "4e", 0.4165, 0.0971, 0.8222]], "relaxed_in": "r²SCAN", "starting_structure": "a guess, made by putting other elements into another crystal's structure, and relaxing or resizing it with learned potentials"}, "ground_state": {"method": "r²SCAN", "program": "dft", "energy_above_hull_meV_per_atom": 0, "magnetic_order": "none"}, "notes_on_the_results": {"notes": ["Without the coupling, neither edge is a threefold level that lies clear of the other bands, so no split-off energy is given."]}, "run_times": {"this_property": ["r²SCAN+SOC single point with band energies (24 atoms, 32 k-points, with a search for the band edges over many further k-points): 32 s on 16 vCPUs (AMD EPYC)."]}}